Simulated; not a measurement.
{"formula": "MgS2", "space_group": "Pa-3", "property": "electric field gradients and quadrupole couplings", "method": {"name": "r²SCAN", "program": "dft", "known_error": "In our tests on 74 crystals, 83 quadrupole couplings of various elements lay typically 10% from the measured ones, and within 25% four times in five, though small ones can be far off."}, "notes": ["The gradients are for atoms at rest. Vzz is the tensor's principal value of largest size. A coupling is the size of eQVzz/h, for the isotope's tabulated quadrupole moment Q (Stone, IAEA, INDC(NDS)-0833, 2021).", "The remaining notes are on the crystal's structure and ground state.", "The gap in r²SCAN is typically 20 to 30% too narrow, by our tests."], "values": {"sites": {"Mg": {"Vzz_1e21_V_per_m2": 0.192, "asymmetry": 0.0, "Vzz_axis": "along ⟨111⟩", "isotope": "25Mg", "quadrupole_coupling_size_MHz": 0.922, "highest_NQR_line_MHz": 0.277}, "S": {"Vzz_1e21_V_per_m2": 26.2, "asymmetry": 0.0, "isotope": "33S", "quadrupole_coupling_size_MHz": 44.0, "highest_NQR_line_MHz": 22.0}}}, "structure": {"cell": {"a": 6.108}, "sites": [["Mg", "4a", 0, 0, 0], ["S", "8c", 0.4011, 0.4011, 0.4011]], "relaxed_in": "r²SCAN", "starting_structure": "a calculated one from the Alexandria database"}, "ground_state": {"method": "r²SCAN", "program": "dft", "energy_above_hull_meV_per_atom": 5, "magnetic_order": "none"}, "notes_on_the_results": {"notes": ["Among the atoms of Mg, Vzz lies along 4 different directions."]}, "run_times": {"this_property": ["r²SCAN single point with electric field gradients (12 atoms, 250 k-points): 5 s on 4 vCPUs (AMD EPYC)."]}}